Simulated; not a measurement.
{"formula": "BaLaMg2", "space_group": "P4/mmm", "property": "electron–phonon coupling and superconductivity", "method": {"name": "An attempt at harmonic phonons and their coupling to the electrons by linear response in r²SCAN, without spin–orbit coupling", "program": "dft", "known_error": "In our tests, several metals that have been made had an imaginary phonon in PBEsol, and of the 48 that didn't, three had one in r²SCAN."}, "notes": ["The run wasn't on the structure given, but on the one to which it relaxes again in r²SCAN without moments."], "caution": "The crystal's structure or ground state is in some doubt; see the notes after the results.", "structure": {"cell": {"a": 4.169, "c": 8.406}, "sites": [["Ba", "1a", 0, 0, 0], ["La", "1b", 0, 0, 0.5], ["Mg", "2h", 0.5, 0.5, 0.2869]], "relaxed_in": "r²SCAN", "starting_structure": "a calculated one from the Alexandria database"}, "values": {"electron_phonon_coupling_lambda": null, "superconducting_temperature_K": null}, "ground_state": {"method": "r²SCAN", "program": "dft", "energy_above_hull_meV_per_atom": 39, "magnetic_order": "ferromagnetic", "kind_of_order_is_decided_in_this_method": false}, "notes_on_the_results": {"notes": ["No value is given. The ground state has moments, which a run in PBEsol didn't keep, and this calculation is of the crystal without them.", "In r²SCAN it has an imaginary harmonic phonon, of 2.6i meV at q = (0.5, 0.5, 0) in the reciprocal axes of the cell that is given, but the energy's curvature along that mode is only −0.092 eV/Å². That is small enough to be an error of the meshes or the functional. Over the two modes of that frequency, Mg has 71% of the atoms' mean square displacement and La 20%. That displacement is 100% in the plane of a and b. Of the mean square motion between Mg and its nearest neighbours (Mg and La), 2% is along the bonds and the rest across them. There were 2 runs, in which the phonons' mesh, the k-points and the Fermi surface's mesh stood for supercells of the following widths. At 12, 35 and 94 Å, a calculated phonon was imaginary, at 2.5i meV. At 12, 47 and 94 Å, a calculated phonon was imaginary, at 2.6i meV.", "The remaining notes are on the crystal's structure and ground state.", "The magnetic order is undecided, since the lowest states are too close to rank with confidence. DFT often gives a metal weak moments that the real one lacks, so this one's may not be real."]}, "run_times": {"this_property": ["r²SCAN single point (4 atoms, 64 k-points): 3 s on 4 vCPUs (AMD EPYC).", "r²SCAN relaxation (4 atoms, 294 k-points, 5 steps): 7 s on 4 vCPUs (AMD EPYC).", "r²SCAN relaxation (4 atoms, 1,440 k-points, 4 steps): 7 s on 16 vCPUs (AMD EPYC).", "r²SCAN DFPT electron–phonon coupling with its ground state, Boltzmann resistivity and Eliashberg equations, stopped early after an imaginary phonon, 2 runs (4 atoms, 8-point q-mesh): 40 s (512 k-points) and 1.9 min (216 k-points) on 16 vCPUs.", "Together these used 44 vCPU-minutes."]}}